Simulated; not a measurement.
{"formula": "La2YMgO", "space_group": "P4/mmm", "property": "orbital make-up of the electronic states", "method": {"name": "r²SCAN+rVV10, with Löwdin's projections of the states", "program": "our DFT code", "known_error": "In our tests on 61 crystals, our DFT code and VASP agreed within 0.05 eV on a centre and 1 point on a share nine times in ten, but another choice of orbitals often changes a share by 10 to 60% of itself, and typically moves a centre by 0.1 eV, or by 0.3 for an early metal's d and 0.7 for a metal's p."}, "notes": ["Our DFT code projects the states on free atoms' orbitals, made orthogonal by Löwdin's method, and our own script averages over energy, so counts and shares are approximate.", "A shell's centre is the mean energy of the middle 80% of its filled states, over all its element's atoms, and its marks are the means around their 10% and 90% points. Its count includes its share of the bonds, so a formally empty shell has one too.", "What a shell has below the lowest energy that is counted, as in the 2s bands of N, O and F, is left out, so its count can be short.", "Energies are from the Fermi level, and states are counted down to −12 eV. A shell may have gaps between its marks, so its centre is a mean and needn't be a level. Weight in a distant band can pull a mark far out, and the centre too.", "Densities of states are of both spins, and are converged to about 5%, except beside narrow peaks and in dips. Those at the Fermi level are averaged over about 0.1 eV, so beside a steep edge they take in its tail.", "The rest of the states lies in shells that aren't named, such as most elements' outer s, or in no orbital, as between the atoms. Most metals' empty p shells aren't projected on, so their neighbours' counts and shares take in part of that weight.", "The d shells of La and Y are wide enough to take in part of the neighbours' states, so their weight in the filled states and at the Fermi level can be too high.", "The f shell of La is empty in the free atom, so its count is mixed in from other states, and its weight in the filled states and at the Fermi level depends much on the projection."], "structure": {"cell": {"a": 5.172, "c": 4.721}, "sites": [["La", "2e", 0, 0.5, 0.5], ["Y", "1a", 0, 0, 0], ["Mg", "1c", 0.5, 0.5, 0], ["O", "1b", 0, 0, 0.5]], "relaxed_in": "r²SCAN+rVV10", "starting_structure": "a calculated one from the Alexandria database"}, "values": {"filled_shells": {"La 5d": {"electrons_per_atom": 2.4, "centre_eV": -1.21, "lower_mark_eV": -4.5, "upper_mark_eV": -0.2}, "La 4f": {"electrons_per_atom": 0.1, "centre_eV": -1.94, "lower_mark_eV": -5.5, "upper_mark_eV": -0.1}, "Y 4d": {"electrons_per_atom": 1.8, "centre_eV": -1.45, "lower_mark_eV": -5.4, "upper_mark_eV": -0.2}, "O 2p": {"electrons_per_atom": 4.8, "centre_eV": -5.45, "lower_mark_eV": -6.2, "upper_mark_eV": -4.7}}, "states_at_the_fermi_level_per_eV_per_atom": 0.85, "mean_states_per_eV_per_atom_in_ranges_from_the_fermi_level": {"−1.5 to 0 eV": 0.82, "−0.3 to 0 eV": 0.88, "0 to 0.3 eV": 0.72, "0 to 1.5 eV": 0.98}, "shares_at_the_fermi_level_percent": {"La 5d": 59, "Y 4d": 22, "La 4f": 5, "O 2p": 1, "the rest": 13}, "states_at_the_fermi_level_per_eV_per_atom_of_its_element": {"La 5d": 1.25, "La 4f": 0.11, "Y 4d": 0.93, "O 2p": 0.041}}, "ground_state": {"method": "r²SCAN+rVV10", "program": "our DFT code", "energy_above_hull_meV_per_atom": 38, "magnetic_order": "none"}, "notes_on_the_results": {"notes": ["Within 1.5 eV of the Fermi level the density of states, per eV and atom and averaged over about 0.1 eV, is highest (1.40) at +1.35 eV. Within 1.5 eV of the Fermi level it is lowest (0.61) at the lower end of that range."]}, "run_times": {"this_property": ["Our DFT code, r²SCAN+rVV10 single point with density of states (5 atoms, 392 k-points, 2,366-point k-mesh for the density of states): 30 s on 4 vCPUs (AMD EPYC)."]}}